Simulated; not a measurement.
{"formula": "CuAlTeS", "space_group": "I2_12_12_1", "property": "phonon spectrum", "method": {"name": "harmonic phonons by finite displacements in r²SCAN", "program": "The DFT code for the forces and phonopy 4.13 for the interpolation, with our own scripts for the force constants and sums", "known_error": "In our tests of r²SCAN on insulators without moments, the highest optical frequency at Γ, without any longitudinal shift, was typically 1.3% from the measured one (91 crystals) and the entropy at 298 K 1.2% (62), with nine in ten within about 6 and 4%, but one soft polar mode was 30% too low."}, "notes": ["The force constants are from frozen waves at 5 distinct wavevectors, on a superlattice that is at least 11 Å across.", "The LO–TO splitting is from Born charges and ε∞ found by perturbation theory with r²SCAN.", "The optical frequencies at Γ are without the shift of the longitudinal modes.", "The sums over the modes are given whether or not the crystal survives to each temperature, and leave out anharmonicity and thermal expansion.", "An instability between the calculated wavevectors could be missed, as could a weak one to a uniform strain.", "The Debye temperature is that of a Debye spectrum with the same mean frequency, and can lie far from the usual one, which rests on the sound waves.", "The dispersion's lines are in the reciprocal axes of the conventional cell, and run from Γ up to the wave that doubles the primitive cell. A point with * is interpolated, which is least sure for the lowest branches, and can make a real mode imaginary. At ζ = 0 the longitudinal modes have their shift for that direction.", "Wavevectors q are in the reciprocal axes of the conventional cell.", "The values leave out spin–orbit coupling.", "The remaining notes are on the crystal's structure and ground state.", "r²SCAN puts Cu's and Ag's filled d levels too high, so such a compound's gap is typically 0.6 to 1.1 eV too narrow, and can close."], "values": {"has_imaginary_modes": false, "highest_frequency_cm-1": 420, "optical_frequencies_at_gamma_cm-1": [59, 67, 89, 90, 92, 132, 154, 157, 163, 164, 175, 236, 237, 249, 261, 325, 338, 368, 369, 386, 389], "highest_longitudinal_frequency_at_gamma_cm-1": 420, "frequencies_at_zone_boundary_cm-1": {"q = (1/2, 1/2, 0)": [47, 51, 57, 61, 65, 74, 95, 98, 142, 148, 154, 163, 166, 173, 229, 235, 250, 263, 333, 341, 375, 386, 389, 397], "q = (0, 0, 1)": [50, 58, 61, 72, 74, 77, 82, 115, 119, 142, 145, 164, 165, 182, 218, 229, 257, 263, 313, 360, 367, 384, 406, 408], "q = (0, 1/2, 1/2)": [56, 59, 67, 75, 76, 88, 90, 114, 128, 141, 150, 164, 167, 178, 225, 226, 253, 256, 331, 344, 354, 375, 392, 415], "q = (1/2, 0, 1/2)": [58, 58, 68, 77, 77, 85, 95, 102, 137, 140, 158, 164, 164, 175, 226, 228, 253, 254, 321, 352, 362, 369, 403, 405]}, "dispersion_cm-1": {"(ζ, 0, 0)": {"ζ = 0": [0, 0, 0, 59, 67, 89, 90, 92, 134, 154, 157, 163, 164, 175, 237, 240, 249, 261, 325, 342, 368, 369, 389, 420], "ζ = 1/4*": [37, 42, 60, 62, 71, 87, 87, 94, 132, 151, 159, 162, 162, 174, 232, 238, 253, 255, 324, 349, 361, 366, 396, 416], "ζ = 1/2*": [57, 61, 66, 69, 84, 88, 93, 98, 134, 145, 155, 157, 171, 174, 225, 230, 247, 259, 321, 351, 362, 371, 399, 409], "ζ = 3/4*": [56, 62, 64, 71, 79, 86, 87, 102, 139, 142, 144, 161, 166, 183, 220, 228, 250, 262, 316, 353, 369, 392, 392, 406], "ζ = 1": [50, 58, 61, 72, 74, 77, 82, 115, 119, 142, 145, 164, 165, 182, 218, 229, 257, 263, 313, 360, 367, 384, 406, 408]}, "(0, ζ, 0)": {"ζ = 0": [0, 0, 0, 59, 67, 89, 90, 93, 132, 154, 157, 163, 165, 176, 236, 237, 249, 261, 335, 338, 368, 369, 386, 415], "ζ = 1/4*": [39, 43, 53, 69, 71, 86, 87, 94, 129, 151, 153, 165, 167, 177, 231, 233, 251, 258, 337, 338, 364, 367, 389, 415], "ζ = 1/2*": [59, 61, 64, 73, 83, 86, 89, 110, 124, 144, 149, 164, 169, 179, 221, 228, 253, 256, 332, 342, 360, 372, 392, 415], "ζ = 3/4*": [54, 63, 64, 75, 78, 79, 85, 118, 120, 145, 145, 164, 166, 182, 217, 229, 255, 260, 320, 350, 365, 384, 397, 411], "ζ = 1": [50, 58, 61, 72, 74, 77, 82, 115, 119, 142, 145, 164, 165, 182, 218, 229, 257, 263, 313, 360, 367, 384, 406, 408]}, "(0, 0, ζ)": {"ζ = 0": [0, 0, 0, 59, 67, 89, 90, 92, 132, 154, 157, 164, 164, 175, 236, 237, 257, 261, 325, 338, 368, 386, 389, 404], "ζ = 1/4*": [18, 21, 34, 60, 67, 88, 90, 91, 131, 152, 156, 164, 164, 177, 234, 235, 257, 261, 321, 345, 367, 385, 393, 404], "ζ = 1/2*": [36, 38, 61, 62, 66, 86, 87, 91, 126, 148, 154, 164, 165, 180, 227, 232, 257, 262, 316, 355, 364, 384, 399, 406], "ζ = 3/4*": [47, 51, 64, 68, 72, 82, 84, 104, 121, 146, 148, 164, 165, 182, 221, 230, 257, 263, 313, 361, 364, 384, 404, 407], "ζ = 1": [50, 58, 61, 72, 74, 77, 82, 115, 119, 142, 145, 164, 165, 182, 218, 229, 257, 263, 313, 360, 367, 384, 406, 408]}}, "density_of_states": {"bin_width_cm-1": 25, "percent_of_modes": [0, 3, 15, 13, 2, 9, 13, 3, 1, 8, 8, 0, 2, 5, 7, 7, 4]}, "mean_frequency_cm-1": 196, "mean_frequency_by_element_cm-1": {"Cu": 109, "Al": 300, "Te": 122, "S": 253}, "debye_temperature_of_the_mean_frequency_K": 376, "widest_gap_cm-1": 50, "branch_groups": [{"branches": 14, "range_cm-1": [0, 183], "kinetic_energy_percent": {"Cu": 41, "Te": 38, "S": 10}}, {"branches": 2, "range_cm-1": [217, 240], "kinetic_energy_percent": {"S": 72, "Al": 12, "Te": 10}}, {"branches": 2, "range_cm-1": [246, 263], "kinetic_energy_percent": {"S": 75, "Al": 14}}, {"branches": 6, "range_cm-1": [313, 420], "kinetic_energy_percent": {"Al": 69, "S": 27}}], "zero_point_energy_meV_per_atom": 36.5, "vibrational_free_energy_meV_per_atom": {"50 K": 36, "100 K": 32, "200 K": 13, "298 K": -16, "600 K": -147, "1000 K": -380}, "vibrational_entropy_J_per_K_mol_atoms": {"50 K": 4.3, "100 K": 11.8, "200 K": 24.0, "298 K": 32.7, "600 K": 49.2, "1000 K": 61.8}, "isochoric_heat_capacity_J_per_K_mol_atoms": {"50 K": 7.5, "100 K": 14.3, "200 K": 20.6, "298 K": 22.7, "600 K": 24.3, "1000 K": 24.7}, "isochoric_specific_heat_at_298_K_J_per_g_K": 0.363, "mean_on_site_force_constant_N_per_m": {"Cu": 54, "Al": 161, "Te": 151, "S": 138}, "rms_displacement_along_one_axis_at_298_K_Å": {"Cu": 0.133, "Al": 0.099, "Te": 0.096, "S": 0.097}, "rms_displacement_along_one_axis_at_0_K_Å": {"Cu": 0.055, "Al": 0.053, "Te": 0.038, "S": 0.051}, "rms_displacement_by_axis_at_298_K_Å": {"Cu": {"a": 0.139, "b": 0.133, "c": 0.127}, "Al": {"a": 0.097, "b": 0.103, "c": 0.097}, "Te": {"a": 0.093, "b": 0.099, "c": 0.096}, "S": {"a": 0.096, "b": 0.097, "c": 0.098}}}, "structure": {"cell": {"a": 5.676, "b": 5.689, "c": 11.198}, "sites": [["Cu", "4c", 0, 0.25, 0.1009], ["Al", "4c", 0, 0.25, 0.6105], ["Te", "4a", 0.2376, 0, 0.25], ["S", "4b", 0.25, 0.5139, 0]], "relaxed_in": "r²SCAN", "starting_structure": "a calculated one from the Open Quantum Materials Database"}, "ground_state": {"method": "r²SCAN", "program": "dft", "energy_above_hull_meV_per_atom": 71, "magnetic_order": "none"}, "notes_on_the_results": {"notes": ["The zone's boundary is listed only where a wave doubles the cell. The softest mode there has 64% of its kinetic energy on Te and 32% on Cu. Cu moves furthest."]}, "run_times": {"this_property": ["r²SCAN single point, 15 runs (8 atoms, 128 k-points): 21 to 31 s each on 4 vCPUs (AMD EPYC), summing to 6.9 min.", "r²SCAN single point, 44 runs (16 atoms, 64 k-points): 9 to 20 s each on 16 vCPUs (AMD EPYC), summing to 9.6 min.", "r²SCAN DFPT permittivity and Born charges with their ground state (8 atoms, 128 k-points, further k-points of its own for the field's response): 40 s on 16 vCPUs (AMD EPYC).", "phonopy, phonon spectrum and thermal properties from given force constants (8 atoms): 3 s on 4 vCPUs (AMD EPYC).", "phonopy, phonon density of states from given force constants (8 atoms): 2 s on 4 vCPUs (AMD EPYC).", "phonopy, phonon dispersion from given force constants (8 atoms): 2 s on 4 vCPUs (AMD EPYC).", "Together these used 3.2 vCPU-hours."]}}